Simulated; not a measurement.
{"property": "capture of carriers at a defect's level", "host": "Hf₀.₅Zr₀.₅O₂ in hafnia's polar orthorhombic form, with Hf and Zr in alternate (001) planes", "formula": "HfZrO4", "space_group": "Pc", "defect": "La on a site of Hf next to W on a site of Hf", "symbol": "La_Hf–W_Hf", "level": "(+2/+1)", "series": ["Capture at the levels of La_Hf–W_Hf in Hf₀.₅Zr₀.₅O₂ in hafnia's polar orthorhombic form, with Hf and Zr in alternate (001) planes", "Capture at the (+2/+1) level of La_Hf in Hf₀.₅Zr₀.₅O₂ in hafnia's polar orthorhombic form, with Hf and Zr in alternate (001) planes, alone and with a neighbouring defect", "Capture at the (+2/+1) level of W_Hf in Hf₀.₅Zr₀.₅O₂ in hafnia's polar orthorhombic form, with Hf and Zr in alternate (001) planes, alone and with a neighbouring defect"], "method": "Every value is calculated by DFT, and not measured, in our plane-wave PAW DFT code. Each is under its method's name: the screened hybrid HSE06; DD-r²SCAN, which is r²SCAN with a share of 1/ε∞ = 0.205 of unscreened exact exchange; the middle-range hybrid HISS; or plain r²SCAN, whose gap is too narrow. The cell has 144 sites, on r²SCAN's lattice, with one mean-value k-point and smooth cutoffs centred on 510 eV (HSE06 and HISS) and 540 eV (DD-r²SCAN and r²SCAN). Each charge's start came from a search of many sites, shapes and spins in r²SCAN and HSE06, on an earlier build. HSE06 relaxed those starts. To find two states that a downhill path joins, one charge's structure is then given the other charge and relaxed. Each method relaxed both states at those spins, and followed each along the line through the minima, with closed shells kept unpolarised. Lower electronic states were searched for at both minima's structures, and not at the other points. The points take a looser SCF tolerance than the default, which moved a test's energy by under 0.2 meV. Where the carrier leaves its orbital on the defect, the difference of the two curves is extended as a straight line. Levels have Kumagai and Oba's correction (Phys. Rev. B 89, 195205), and count from that method's own band edges. The ions beyond the cell are added, as a second vibration that a point charge displaces, to the relaxation energies, Huang–Rhys factors, light, barriers and cross-sections. Cross-sections follow Alkauskas, Yan and Van de Walle (Phys. Rev. B 90, 075202), on each method's anharmonic curves. All take HSE06's electron–phonon coupling with the bands within 26 meV of the edge, uncorrected for the cell's charge, and a point charge's Sommerfeld factor at HSE06's harmonic mean mass. That analysis is by our own code. There is no spin–orbit coupling, dispersion term, vibrational entropy or narrowing of the gap by vibrations.", "lab_check": {"result": "This kind missed most of the marks that were set before it was compared with measurements. Only its levels passed. The figures are HSE06's, mostly for Si, Ge and GaN, and no gate oxide or silicon nitride was checked.", "levels": "Passed in HSE06 and DD-r²SCAN, and missed in the other two. 55 of 57 were found, and missed by 0.13 eV on average (10% of the gap), and by up to 0.67. DD-r²SCAN's missed by 0.13, HISS's by 0.18 and r²SCAN's by 0.28. Differences within a host missed by 0.14 eV, which is 90% of their mean size, though those over 0.2 eV had the right sign in 93% of pairs. The only three in oxides (Ga₂O₃ and ZnO) were all about 0.4 eV too shallow (34 to 71% of their depth). HSE06's gaps of GaN and AlN are 8% too narrow, and the other hybrids' 5 to 16% too wide. Oxides' gaps may be further off.", "relaxation_energies": "Missed. 20 were too large by 0.17 eV on average (53% of the measured mean), as an offset and not a factor, and the other hybrids' were larger still. In GaN about 0.07 eV of that comes from how the measured ones are defined. Changes within a host were good to 28%, and those over 0.1 eV had the right sign in 96% of pairs. Ten phonon energies were 37% too low, largely as they leave out the ions beyond the cell.", "light": "Missed. All 16 energies were too low, by 0.45 eV on average (17%; DD-r²SCAN's missed by 12% and HISS's by 11%) and by up to 1.3 in ZnO, though changes over 0.2 eV within a host all had the right sign. Ten widths in GaN were within 11% on average, but their order was unreliable.", "cross_sections": "Missed badly. 30 of 44 got a value. The 16 that release under three times their relaxation energy were off by a median factor of 10, and by up to 10⁵. The other 14 were off by a median factor of about 6,000, and by up to 10¹⁰ or more, nearly all too low, as were all 7 at attractive centres.", "barriers": "Missed. The cross-sections' own had a value for only 11, which missed by 0.02 eV on average, or as much as their size. Of the 16 classical barriers on the curves, 8 were under 0.1 eV, and the rest were 0.12 to 2.3 eV. So a high barrier or a small cross-section here doesn't show that the real capture is slow."}, "known_error": "A random sample, of 69 levels of 25 defects, was repeated in HSE06 in a cell about twice as large, at one k-point. In gaps over 2 eV the levels moved by 0.3% of the gap on average, the relaxation energies by 1.5% of their mean and the barriers by 5% of theirs. In narrower gaps those were 1.3%, 7% and 27%, the last mostly in a few cases. Cross-sections typically moved under twofold, but at worst by over 10⁵ (in Ge). By the later, fuller set of those repeats, about one in nine distances between the minima, and one in seven Huang–Rhys factors, moved by 10% or more. Searching 26 crossings in all coordinates changed their barriers by about 20% of their mean, and lowered 5 by over 0.1 eV. In a small cell, VASP's HSE06 repeated 172 sums of the two relaxation energies to 0.3% of their mean in the wider gaps, and to 0.5% in the narrower. In one more it ended in another electronic state, and was 55% higher. A barrier that rests on an extended curve is rough. Searching 61 defects again, with three times the random moves, found a lower state at 7 of their 183 stable charges (4%).", "definitions": "Q is the mass-weighted distance along the straight line from the higher charge's minimum (x = 0) to the lower's (x = 1). A charge's relaxation energy is its energy at the other's structure above its own minimum. Its phonon energy is from the cell's curvature along Q about that minimum, and its Huang–Rhys factor counts the phonons in its relaxation. A barrier on the curves is the least classical energy at which the two states meet, with the carrier at its band's edge. Tunnelling or a crossing off the line can make a real activation energy far lower, and a repulsive centre's field adds to it. Marcus's is (released − λ)²/4λ, for the mean relaxation energy λ, where the two are within twofold. A capture is inverted if it releases more than the final charge's relaxation energy. Light's energies are vertical ones, between the level and that band's edge. They're given where they lie in the gap and both charges keep the carrier on the defect, and don't show that it glows. A width is at half height, for a Gaussian. It takes one vibration along the line for all those in the cell, and so is narrower than they would give wherever soft and stiff ones both take part. A cross-section is for direct capture by many phonons alone, into one final structure, and is the coefficient over √(3kT/m), with the density-of-states mass. It leaves out capture through excited or hydrogen-like states, other vibrations, Auger capture and light, so a real one can be far larger. The carrier is taken to be in its band, though many oxides trap holes by themselves. A host's atom between the sites, with an empty site beside it, has sometimes just swung aside by about 1 Å, with its bonds whole. A small v is a vacancy.", "notes_with_values_in_HSE06_unless_they_name_another_method": ["In this host HSE06 traps a hole with no defect, about 0.35 eV from its band's edge. So a defect binds one only by as much as its level is deeper than that.", "Some of these results are doubtful; see the notes after them."], "band_gap_eV": {"HSE06": 5.62, "DD-r²SCAN": 6.33, "HISS": 6.49, "r²SCAN": 4.47}, "level_above_valence_band_eV": {"HSE06": 0.49, "DD-r²SCAN": 0.85, "HISS": 0.9, "r²SCAN": -0.1}, "distance_between_the_minima_u½Å": {"HSE06": 3.1, "DD-r²SCAN": 3.1, "HISS": 3.16, "r²SCAN": 2.7}, "longest_move_of_an_atom_Å": {"HSE06": 0.26, "DD-r²SCAN": 0.27, "HISS": 0.28, "r²SCAN": 0.23}, "part_of_each_relaxation_energy_from_ions_beyond_the_cell_eV": 0.29, "states": [{"charge": 2, "net_spin_μB": 1, "structure_in_HSE06": "One W lies on a 7-fold site of Hf, with 7 O at 1.79 to 2.27 Å. One La lies on a 7-fold site of Hf, with 8 O at 2.27 to 2.93 Å. Those two atoms are 3.85 Å apart.", "relaxation_is_a_rough_one_from_an_extended_curve_in": "HSE06, DD-r²SCAN, HISS and r²SCAN", "relaxation_energy_eV": {"HSE06": 1.27, "DD-r²SCAN": 1.2, "HISS": 1.38, "r²SCAN": 1.0}, "phonon_energy_meV": {"HSE06": 30, "DD-r²SCAN": 31, "HISS": 33, "r²SCAN": 25}, "Huang_Rhys_factor": {"HSE06": 36.0, "DD-r²SCAN": 33.0, "HISS": 37.0, "r²SCAN": 32.0}}, {"charge": 1, "net_spin_μB": 0, "structure_in_HSE06": "One W lies on a 7-fold site of Hf, with 7 O at 1.78 to 2.25 Å. One La lies on a 7-fold site of Hf, with 8 O at 2.21 to 2.94 Å. Those two atoms are 3.86 Å apart.", "relaxation_energy_eV": {"HSE06": 1.57, "DD-r²SCAN": 1.62, "HISS": 1.74, "r²SCAN": 1.19}, "phonon_energy_meV": {"HSE06": 32, "DD-r²SCAN": 33, "HISS": 34, "r²SCAN": 32}, "Huang_Rhys_factor": {"HSE06": 43.0, "DD-r²SCAN": 44.0, "HISS": 46.0, "r²SCAN": 32.0}}], "electron_capture": {"reaction": "La_Hf–W_Hf(+2) + e⁻ → La_Hf–W_Hf(+1)", "centre": "attractive", "energy_released_eV": {"HSE06": 5.13, "DD-r²SCAN": 5.48, "HISS": 5.59, "r²SCAN": 4.57}, "barrier_rests_on_an_extended_curve_in": "HSE06, DD-r²SCAN, HISS and r²SCAN", "Marcus's_barrier_eV": {"HSE06": 2.43, "DD-r²SCAN": "over 2.5", "HISS": "over 2.5", "r²SCAN": "over 2.5"}, "emitted_light_eV": {"HSE06": 3.56, "DD-r²SCAN": 3.86, "HISS": 3.85, "r²SCAN": 3.38}, "its_width_at_0_K_eV": {"HSE06": 0.64, "DD-r²SCAN": 0.65, "HISS": 0.67, "r²SCAN": 0.59}, "doubts_on_the_cross_section": "In HSE06 the capture releases over three times its relaxation energy, where one vibration gives far too little, and other routes usually take over. An attractive centre often captures much faster through its hydrogen-like states.", "direct_multiphonon_cross_section_at_300_K_cm²": {"HSE06": "under 1e-24", "DD-r²SCAN": "under 1e-24", "HISS": "under 1e-24", "r²SCAN": "under 1e-24"}, "in_HSE06": {"coupling_eV_per_u½Å": 0.024, "coupling_taken_at": "La_Hf–W_Hf(+2)", "Sommerfeld_factor_at_300_K": 18.0}}, "hole_capture": {"reaction": "La_Hf–W_Hf(+1) + h⁺ → La_Hf–W_Hf(+2)", "centre": "repulsive", "energy_released_eV": {"HSE06": 0.49, "DD-r²SCAN": 0.85, "HISS": 0.9, "r²SCAN": -0.1}, "barrier_rests_on_an_extended_curve_in": "HSE06, DD-r²SCAN, HISS and r²SCAN", "barrier_on_the_curves_eV": {"DD-r²SCAN": 0.03, "HISS": 0.05}, "Marcus's_barrier_eV": {"HSE06": 0.15, "DD-r²SCAN": 0.06, "HISS": 0.07, "r²SCAN": 0.33}, "absorbed_light_that_frees_the_carrier_eV": {"HSE06": 2.06, "DD-r²SCAN": 2.47, "HISS": 2.64, "r²SCAN": 1.09}, "direct_multiphonon_cross_section_at_300_K_cm²": {"HSE06": 2.1e-18, "DD-r²SCAN": 8.9e-17, "HISS": 4.4e-17, "r²SCAN": 9.4e-22}, "its_range_among_the_hybrids_in_decades": 1.6, "in_HSE06": {"coupling_eV_per_u½Å": 0.023, "coupling_taken_at": "La_Hf–W_Hf(+2)", "Sommerfeld_factor_at_300_K": 0.016, "coefficient_at_300_K_cm³_per_s": 1.6e-11, "cross_section_cm²": {"150 K": 9.4e-20, "450 K": 9.6e-18}, "its_activation_energy_near_300_K_eV": 0.11}}, "agreement_between_methods": {"the_level_lies": {"in the gap's lower half": "HSE06, DD-r²SCAN and HISS", "outside the gap": "r²SCAN"}, "the_lower_barrier_on_the_curves_is": {"the hole's": "HSE06, DD-r²SCAN, HISS and r²SCAN"}, "the_electron's_capture_is": {"inverted": "HSE06, DD-r²SCAN, HISS and r²SCAN"}, "the_hole's_capture_is": {"not inverted": "HSE06, DD-r²SCAN, HISS and r²SCAN"}, "range_of_λ_among_the_hybrids_as_percent_of_its_mean": 10}, "atoms_in_HSE06": {"orbital_that_takes_the_carrier": "By Löwdin's projections at x = 0.5 and one k-point, which can make like atoms differ, it has 41% on O9 (mostly p), 30% on O15 (mostly p) and 6% on La1 (mostly p), and 12% on the half of the atoms that is furthest from the defect.", "bonds_and_near_distances_that_change_most_Å_from_+2_to_+1": ["O9–O15 2.08 → 2.42", "Zr2–O15 2.215 → 2.082", "O9–La1 2.311 → 2.213", "O14–Zr1 2.158 → 2.256", "Zr1–O9 2.099 → 2.007", "Hf2–O16 2.045 → 2.115", "Hf1–O4 2.280 → 2.340"], "columns": "atom | place at x = 0, in Å from the defect's middle | move to x = 1, in Å | moments at x = 0 and 1, in μB | Bader charges likewise", "nearest_atoms": ["W1 | 1.42 1.31 -0.02 | -0.02 0.00 0.01 | 0.00 0.00 | 3.23 3.22", "La1 | -1.42 -1.31 0.02 | 0.01 -0.04 0.01 | 0.05 0.00 | 2.21 2.20", "O1 | 0.63 -0.12 -0.76 | 0.01 -0.01 0.00 | 0.00 0.00 | -1.15 -1.14", "O2 | 2.29 2.54 -1.22 | -0.02 -0.01 0.00 | 0.00 0.00 | -1.27 -1.27", "O3 | 1.84 0.32 1.59 | 0.00 -0.01 0.00 | 0.00 0.00 | -1.27 -1.27", "O4 | 0.13 2.22 1.13 | -0.01 -0.01 0.01 | 0.00 0.00 | -1.30 -1.29", "O5 | 3.10 0.37 -0.64 | 0.00 0.00 0.00 | 0.00 0.00 | -1.30 -1.31", "O6 | 2.63 2.60 1.21 | 0.00 -0.01 0.00 | 0.00 0.00 | -1.35 -1.35", "O7 | -0.20 2.26 -1.30 | -0.03 -0.02 0.03 | 0.00 0.00 | -1.34 -1.34", "O8 | -2.79 -2.55 1.34 | -0.01 -0.03 0.02 | 0.00 0.00 | -1.36 -1.36", "O9 | -2.21 0.70 -0.80 | -0.06 -0.24 -0.10 | 0.49 0.00 | -1.04 -1.35", "O10 | -0.67 -0.37 2.06 | 0.01 -0.02 0.02 | 0.00 0.00 | -1.34 -1.34", "O11 | -0.12 -2.80 -1.34 | 0.01 -0.03 -0.01 | 0.00 0.00 | -1.39 -1.39", "O12 | -2.98 -2.53 -1.35 | -0.02 -0.03 0.01 | 0.00 0.00 | -1.37 -1.37", "O13 | 0.00 -2.80 1.32 | 0.03 -0.04 0.03 | 0.01 0.00 | -1.36 -1.36", "Hf1 | -1.26 3.62 -0.01 | -0.04 0.02 -0.03 | 0.00 0.00 | 2.79 2.78", "Hf2 | -4.04 1.30 0.05 | 0.11 0.03 -0.10 | 0.00 0.00 | 2.78 2.78", "Zr1 | -1.57 1.31 -2.71 | -0.07 -0.02 0.09 | 0.00 0.00 | 2.72 2.73", "O14 | -0.03 2.26 -3.88 | 0.00 0.01 0.02 | 0.00 0.00 | -1.39 -1.39", "O15 | -2.85 2.63 -1.26 | -0.03 0.15 -0.05 | 0.38 0.00 | -1.14 -1.38", "O16 | -5.31 2.30 1.30 | 0.03 -0.02 -0.03 | 0.00 0.00 | -1.38 -1.39", "Zr2 | -4.29 3.66 -2.58 | 0.03 0.00 0.01 | 0.02 0.00 | 2.74 2.74"]}, "curves_in_HSE06": {"columns": "x | Q in u½Å | the cell's energy in eV above its own minimum, of La_Hf–W_Hf(+2) | of La_Hf–W_Hf(+1). Brackets mark a point that the curve leaves out, as one charge's electrons are changing their state there or before it, and a dash one that wasn't obtained.", "points": ["-1.40 | -4.35 | 2.608 | (7.143)", "-1.06 | -3.28 | 1.416 | (5.598)", "-0.72 | -2.22 | 0.620 | 3.956", "-0.38 | -1.18 | 0.164 | 2.505", "0.00 | 0.00 | 0.000 | 1.281", "0.25 | 0.77 | 0.063 | 0.709", "0.50 | 1.55 | 0.234 | 0.310", "0.75 | 2.32 | (0.477) | 0.076", "1.00 | 3.10 | (0.688) | 0.000", "1.34 | 4.14 | (0.826) | 0.135", "1.71 | 5.30 | (1.266) | 0.596", "2.09 | 6.49 | – | 1.398", "2.50 | 7.74 | – | 2.599"]}, "host_crystal": {"primitive_cell_Å": ["0.0000 5.0511 0.0000", "-0.0077 0.0000 5.0781", "5.2654 0.0000 -0.0080"], "supercell_matrix": [[-2, 1, -1], [1, -2, -1], [-1, -2, 1]], "nearest_image_Å": 12.5, "means_over_directions_in_r²SCAN": {"optical_permittivity": 4.88, "static_permittivity": 23.6, "mean_longitudinal_optical_phonon_meV": 83}, "masses_of_one_band_and_valley_in_HSE06": {"electron": {"density_of_states": 1.8, "harmonic_mean": 1.8}, "hole": {"density_of_states": 2.5, "harmonic_mean": 1.7}}}, "notes_on_the_results": {"notes_with_values_in_HSE06_unless_they_name_another_method": ["The search for starts, in HSE06 or r²SCAN, met a state a little under its own lowest La_Hf–W_Hf(+2), at this charge or another, in which the host had rearranged further or another defect had formed. That state wasn't taken as a start.", "In r²SCAN the level lies outside the gap, so one of the two charges would give up its carrier to a band.", "With no defect, this host traps two holes in HSE06 as an O–O bond, and this level is little deeper than that, if at all. "]}, "run_times": ["HSE06 relaxation and search for lower electronic states in our DFT code, 3 runs (144 atoms): 30 to 31 s each on one H100.", "HSE06 in our DFT code: both charges' relaxations, the points of both curves, and the searches for lower electronic states (144 atoms): 221 s on one H100.", "HSE06 relaxation of the perfect supercell, and band edges in the primitive cell, in our DFT code (144 atoms): 24 s on one H200.", "HSE06 electron–phonon couplings with the band edges in our DFT code (144 atoms): 117 s on one H100.", "DD-r²SCAN in our DFT code: both charges' relaxations, the points of both curves, and the searches for lower electronic states (144 atoms): 255 s on one H100.", "DD-r²SCAN relaxation of the perfect supercell, and band edges in the primitive cell, in our DFT code (144 atoms): 24 s on one H200.", "HISS in our DFT code: both charges' relaxations, the points of both curves, and the searches for lower electronic states (144 atoms): 303 s on one H100.", "HISS relaxation of the perfect supercell, and band edges in the primitive cell, in our DFT code (144 atoms): 34 s on one H200.", "r²SCAN in our DFT code: both charges' relaxations, the points of both curves, and the searches for lower electronic states (144 atoms): 979 s on 32 vCPUs (Intel Xeon 6975P-C).", "r²SCAN relaxation of the perfect supercell, and band edges in the primitive cell, in our DFT code (144 atoms): 17 s on 32 vCPUs (AMD EPYC)."]}